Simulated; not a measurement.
{"formula": "SrWO4", "space_group": "I4_1/a", "property": "surface energy and band edges", "of": {"face": "(0 0 1)", "termination": "2 O, with SrW at 0.98 Å beneath it as cut"}, "method": {"name": "r²SCAN on a slab, with HSE06 for the band edges that are marked so", "program": "dft", "known_error": "In our tests on ten faces, ionisation energies were on average 0.4 eV off in HSE06 and 0.8 in r²SCAN, and up to 1.1 and 1.7 too low (MgO), and seven faces' affinities 0.3 and 0.4 eV off on average, and up to 0.9 and 1.2; the surface energy is untested."}, "notes": ["The cut breaks 13.6 Sr–O (2.58 Å) bonds per nm², for the two new faces together.", "The slab is bare and stoichiometric. A learned potential (PET-OMat) chose its cut and starting positions, from which r²SCAN relaxed it, with its middle held. A reconstruction may have been missed.", "The values leave out spin–orbit coupling.", "The remaining notes are on the crystal's structure and ground state.", "In a wide-gap oxide of Ti, V, Nb, Ta, Mo or W, the gap in r²SCAN is typically 0 to 15% below the measured edge of absorption, by our tests."], "values": {"surface_energy_J_per_m2": 0.55, "ionisation_energy_eV": 7.6, "electron_affinity_eV": 2.63, "ionisation_energy_hse06_eV": 8.37, "electron_affinity_hse06_eV": 2.3, "gap_at_face_eV": 4.97, "tensile_surface_stress_averaged_over_directions_N_per_m": 0.9, "outer_atoms_move_out_from_slab_middle_A": {"O": -0.08}}, "structure": {"origin_choice": 2, "cell": {"a": 5.431, "c": 11.936}, "sites": [["Sr", "4a", 0, 0.25, 0.125], ["W", "4b", 0, 0.25, 0.625], ["O", "16f", 0.1411, 0.015, 0.7076]], "relaxed_in": "r²SCAN", "starting_structure": "a calculated one from the Materials Project", "slab": {"atoms": 36, "thickness_A": 17.9, "surface_cell": {"a": 5.43, "b": 5.43, "gamma": 90.0}}}, "ground_state": {"method": "r²SCAN", "program": "dft", "energy_above_hull_meV_per_atom": 0, "magnetic_order": "none"}, "run_times": {"this_property": ["The learned potential PET-OMat, screening and relaxations of candidate slabs, 3 runs (at most 128 atoms): from 2.1 min (1 face) to 9.5 min (13 faces) on 16 vCPUs, summing to 14 min.", "r²SCAN relaxation in a fixed cell, 6 runs (9 k-points, cell with vacuum): from 13 s (24 atoms, 5 steps) to 2.2 min (72 atoms, 4 steps) on 16 vCPUs (AMD EPYC), summing to 5.0 min.", "r²SCAN single point, 6 runs: from 4 s (12 atoms, 60 k-points) to 14 s (36 atoms, 6 k-points, cell with vacuum) on 4 vCPUs (AMD EPYC), summing to 49 s.", "r²SCAN single point, 6 runs (cell with vacuum): from 9 s (36 atoms, 12 k-points) to 30 s (72 atoms, 9 k-points) on 16 vCPUs (AMD EPYC), summing to 96 s.", "r²SCAN single point with band energies, 3 runs (cell with vacuum): from 41 s (36 atoms, 16 k-points, bands at 38 k-points) to 3.0 min (72 atoms, 9 k-points, bands at 20 k-points) on 16 vCPUs, summing to 4.6 min.", "r²SCAN single point with band energies, 2 runs (12 atoms, bands at 1 k-point): 2 s (32 k-points) and 3 s (4×4×4 k-mesh) on 4 vCPUs (AMD EPYC).", "HSE06 single point with band energies (12 atoms, 32 k-points, bands at 1 k-point): 13 s on 16 vCPUs (AMD EPYC).", "HSE06 single point, 3 runs (cell with vacuum): from 87 s (24 atoms, 9 k-points) to 9.3 min (48 atoms, 4 k-points) on 16 vCPUs (AMD EPYC), summing to 13 min.", "Together these used 10 vCPU-hours.", "These runs were for 3 cuts of its faces together."]}}